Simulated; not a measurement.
{"formula": "TlICl4", "space_group": "Fddd", "property": "relaxed structure and formation energy", "method": {"name": "r²SCAN+rVV10", "program": "our DFT code"}, "notes": ["A learned potential took the relaxation's first steps, and DFT finished it. No distortion of lower symmetry was looked for, except any that an order of spins or orbitals brings, so the crystal may be unstable against one.", "The values with spin–orbit coupling rest on a further run, with no atom moved. All the others leave it out. In our tests on six compounds, our DFT code and VASP differed by 0.01 eV per atom on average in the coupling's effect on the formation energy.", "The hull is built from a list of measured and predicted phases of these elements, in the same method. Most of those were relaxed by a learned potential and then loosely by DFT, which in a few left the potential's cell as it was.", "Without spin–orbit coupling, which lowers free atoms of Tl, Pb, Bi and Po, the cohesive energy is too high.", "The formation energy is relative to hcp Tl, solid I₂ and Cl₂ molecules.", "Our list of phases has no other structure of this formula, so none was compared.", "The gap of a halide in r²SCAN+rVV10 is typically 25 to 35% too narrow, by our tests.", "With spin–orbit coupling a gap in r²SCAN+rVV10 is usually too narrow, so it needn't be nearer the real one than the gap without."], "values": {"formation_energy_eV_per_atom": -0.65, "energy_above_hull_meV_per_atom": 60, "cohesive_energy_eV_per_atom": 2.16, "band_gap_eV": 1.93, "gap_is_direct": false, "least_direct_gap_eV": 2.27, "density_g_per_cm3": 4.15, "volume_Å3_per_atom": 31.58, "magnetic_order": "none", "formation_energy_with_spin_orbit_eV_per_atom": -0.621, "band_gap_with_spin_orbit_eV": 1.82, "least_direct_gap_with_spin_orbit_eV": 2.22, "dimensions_of_bonding": 3, "is_polar": false, "nearest_neighbours_Å": {"I–Cl": 2.53, "Tl–Cl": 3.26}, "neighbours": {"Tl": "8 Cl (4 at 3.26 and 4 at 3.38 Å) [distorted TlCl₈ cube]", "I": "4 Cl at 2.53 Å [ICl₄ square]", "Cl": "1 I at 2.53 Å and 2 Tl at 3.26 and 3.38 Å"}, "lowest_mixture_of_other_formulas": [{"formula": "TlCl3", "space_group": "C2/m", "share_of_atoms": 0.667, "formation_energy_eV_per_atom": -0.939, "structure_is_from": "the Materials Project"}, {"formula": "ICl", "space_group": "P2_1/c", "share_of_atoms": 0.333, "formation_energy_eV_per_atom": -0.251, "structure_is_from": "the Materials Project"}], "energy_above_that_mixture_meV_per_atom": 60}, "structure": {"origin_choice": 2, "cell": {"a": 8.964, "b": 12.413, "c": 13.624}, "sites": [["Tl", "8a", 0.125, 0.125, 0.125], ["I", "8b", 0.125, 0.125, 0.625], ["Cl", "32h", 0.0723, 0.3612, 0.0068]], "relaxed_in": "r²SCAN+rVV10", "before_relaxation": {"source": "a calculated one from the Alexandria database", "space_group": "Fddd", "origin_choice": 2, "cell": {"a": 9.098, "b": 13.241, "c": 14.054}, "sites": [["Tl", "8a", 0.125, 0.125, 0.125], ["I", "8b", 0.125, 0.125, 0.625], ["Cl", "32h", 0.0713, 0.3637, 0.0031]]}}, "notes_on_the_results": {"notes": ["Through its 8 Cl, Tl shares edges with 4 Tl and 2 I, and corners with 4 I. Through its 4 Cl, I shares edges with 2 Tl, and corners with 4 Tl.", "The relaxed crystal is itself among the listed phases, one from Alexandria.", "No moments survive from a start with parallel spins.", "The band gap is indirect, from a point near k = (0, 0.48, 0) to the zone-boundary point k = (0, 0, 1). The least direct gap lies at the zone-boundary point k = (0.5, 0.5, 0.5). Here k is in the reciprocal axes of the conventional cell."], "on_the_method": {"known_error": "On compounds with a large volume per atom in our tests, it missed measured formation enthalpies by 0.06 eV per atom and volumes by 1.7% on average. Its competing phases and elements may have used any of our builds. Put on one zero, their energies agreed within 0.13 meV per atom in nine of ten, but about one magnetic run in fifty ended in another state."}}, "run_times": {"relaxation_and_ground_state": ["The learned potential PET-MAD, first guess at the structure, which DFT may not use (12 atoms): 13 s on 4 vCPUs (AMD EPYC).", "Our DFT code, r²SCAN+rVV10 single point, 2 runs (12 atoms, 3×3×3 k-mesh): 9 s and 14 s (spin-polarised) on 4 vCPUs (Intel Xeon).", "Our DFT code, r²SCAN+rVV10 relaxation (12 atoms, 3×3×3 k-mesh, 8 steps): 22 s on 4 vCPUs (Intel Xeon).", "Our DFT code, r²SCAN+rVV10 relaxation (12 atoms, 105 k-points, 2 steps): 8 s on 16 vCPUs (Intel Xeon).", "Our DFT code, r²SCAN+rVV10 single point with band energies, 2 runs (12 atoms, 3×3×3 k-mesh): 6 s (bands at 66 k-points) and 11 s (bands at 51 k-points) on 16 vCPUs.", "Our DFT code, r²SCAN+rVV10 single point with band energies (12 atoms, 3×3×3 k-mesh, bands at 17 k-points): 35 s on 4 vCPUs (Intel Xeon).", "Our DFT code, r²SCAN+rVV10+SOC single point with band energies, 2 runs (12 atoms, 3×3×3 k-mesh): 11 s (bands at 11 k-points) and 18 s (with a search for the band edges over many further k-points) on 16 vCPUs (Intel Xeon).", "Together these used 21 vCPU-minutes."]}}